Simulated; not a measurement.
{"formula": "Ni6Al3Si", "space_group": "P2_1/m", "property": "optical response and colour of a metal", "method": {"name": "r²SCAN", "program": "dft", "known_error": "In our tests on 21 metals, its reflectance near 633 nm missed the measured one by 4 percentage points in the median, but by 19 to 28 in copper, TiN and AuAl₂, and in an earlier test by 38 in VN."}, "notes": ["The spectrum is that of independent particles, without local fields or spin–orbit coupling. The free electrons' damping isn't calculated, but taken as 0.1 eV. The transitions between bands are smeared by 0.1 eV, and their lifetimes, which would smooth peaks and dips, are left out.", "A reflectance is a flat surface's at normal incidence, and the colour is that of its mirror reflection in daylight. They and ε are means over polarisations. The film is free-standing and has that mean ε, and the sunlight is AM1.5G. The sphere is far smaller than the wavelength, and a value for a range is a mean over photon energy.", "The lowest plasmon is taken as the first energy at which ε₁ rises through zero with an ε₂ under 2, or under 5 if that zero is sharp. The strongest peak of energy loss can lie far higher. Over 8 eV ε₁ often grazes zero, so the plasmon can be many eV wide, and another zero could have counted. Its energy hasn't been tested against measurement."], "structure": {"cell": {"a": 6.881, "b": 4.014, "c": 8.527, "beta": 107.15}, "sites": [["Ni", "2e", 0.0483, 0.25, 0.4076], ["Ni", "2e", 0.2687, 0.25, 0.0015], ["Ni", "2e", 0.3527, 0.25, 0.3104], ["Ni", "2e", 0.4427, 0.25, 0.6159], ["Ni", "2e", 0.6421, 0.25, 0.1834], ["Ni", "2e", 0.8428, 0.25, 0.804], ["Al", "2e", 0.1441, 0.25, 0.7035], ["Al", "2e", 0.7324, 0.25, 0.5016], ["Al", "2e", 0.9634, 0.25, 0.1061], ["Si", "2e", 0.5566, 0.25, 0.8919]], "relaxed_in": "r²SCAN", "starting_structure": "a calculated one from the Alexandria database"}, "values": {"unscreened_plasma_energy_of_free_electrons_eV": 4.66, "least_unscreened_plasma_energy_over_polarisations_eV": 3.86, "polarisation_of_plasmon_and_onset": "in the direction in which the crystal conducts best", "lowest_plasmon_eV": 18.72, "interband_onset_eV": null, "reflectance_percent": {"450 nm": 42, "550 nm": 48, "633 nm": 53, "650 nm": 54}, "permittivity_at_633_nm": {"ε1": -3.6, "ε2": 12}, "interband_ε2": {"0.5 eV": 67, "0.75 eV": 33, "1 eV": 22, "1.25 eV": 15, "1.5 eV": 13, "2 eV": 12, "3 eV": 8.5, "5 eV": 11}, "plasmonic_quality_−ε1/ε2_at_633_nm": 0.3, "colour_CIELAB": {"L*": 75, "a*": 1, "b*": 7, "C*": 7}, "sunlight_absorbed_by_an_opaque_piece_percent": 39, "daylight_through_a_10_nm_film_percent": 36, "width_of_hyperbolic_range_eV": 0.0, "absorption_of_a_small_sphere_in_water_um2_per_um3": {"400 to 700 nm": 24, "700 to 1350 nm": 7.1}, "mean_interband_ε2_from_800_to_2500_nm": 26}, "ground_state": {"method": "r²SCAN", "program": "dft", "energy_above_hull_meV_per_atom": 52, "magnetic_order": "none"}, "notes_on_the_results": {"notes": ["The free electrons' plasma energy is 4.66 eV (5.4 along b, 4.6 perpendicular to the ab plane and 3.9 along a). The plasmon is given for light polarised in the direction in which the crystal conducts best. That polarisation's ε₁ first rises through zero at 3.00 eV, but with an ε₂ of 8.1 that is too damped to count as a plasmon. The lowest zero that is sharp, or has little loss, is the plasmon at 18.72 eV.", "Up to 8 eV, the mean ε₂ of the transitions between bands has a local peak of 11 at 4.9 eV. For light polarised in the direction in which the crystal conducts best, the ε₂ of the transitions between bands is already over 1 at 0.3 eV, the lowest energy that is looked at, so no onset is given. A clear window, in which it stays under 1 just above the plasmon, is looked for only where the plasmon lies under 5 eV.", "At 633 nm, depending on the polarisation, the reflectance runs from 49 to 55%, a contrast of 5 points by the unrounded values.", "The absorption of a small sphere of it in water has no strong, clear peak between 0.5 and 5 eV. The sphere's plasmon needs ε₁ near −3.5 and a small ε₂.", "From 2.63 eV to 3.00 eV, ε₁ is negative for one polarisation and positive for another, and that is the widest of several such stretches. But to count as hyperbolic it has to be larger in size than ε₂ in both, and no such range is 0.05 eV wide. Within that stretch it comes nearest at 2.82 eV, where ε is −0.72 + 8.7i along b and 0.72 + 9.1i perpendicular to the ab plane."]}, "run_times": {"this_property": ["r²SCAN single point with independent-particle optics (20 atoms, 270 k-points, 258 bands, k·p interpolation between the k-points): 3.0 min on 16 vCPUs (Intel Xeon)."]}}